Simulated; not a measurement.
{"formula": "NaCoInF6", "space_group": "P-31c", "property": "band gap", "method": {"name": "HSE06, without phonons or spin–orbit coupling", "program": "dft", "known_error": "In our tests on 44 magnetic insulators of 3d metals, HSE06 missed the measured gap, mostly an edge of absorption, by 0.7 eV on average, and was usually too wide."}, "notes": ["The least direct gap is taken within one spin.", "Excitations within a partly filled d shell can absorb light far below this gap.", "HSE06 with spin–orbit coupling isn't set up here for magnets.", "Spin–orbit coupling, which is left out, may change this gap.", "The remaining notes are on the crystal's structure and ground state.", "r²SCAN+U can choose the wrong magnetic order, or give one to a crystal that really has none."], "caution": "The crystal's structure or ground state is in some doubt; see the notes after the results.", "structure": {"cell": {"a": 5.474, "c": 9.407}, "sites": [["Na", "2b", 0, 0, 0], ["Co", "2c", "1/3", "2/3", 0.25], ["In", "2d", "2/3", "1/3", 0.25], ["F", "12i", 0.0051, 0.356, 0.1366]], "relaxed_in": "r²SCAN+U (U = 2.3 eV on Co)", "starting_structure": "a calculated one from the Alexandria database"}, "values": {"band_gap_eV": 4.38, "gap_type": "between opposite spins", "valence_top_at": "M", "conduction_bottom_at": "Γ", "least_direct_gap_eV": 4.42, "least_direct_gap_at": "Γ", "band_gap_with_spin_orbit_eV": null, "sizes_of_the_largest_moments_within_atomic_spheres_μB": {"Co": 2.66}}, "ground_state": {"method": "r²SCAN+U", "program": "dft", "energy_above_hull_meV_per_atom": 23, "band_gap_eV": 3.5, "magnetic_order": "ferromagnetic", "kind_of_order_is_decided_in_this_method": false}, "notes_on_the_results": {"notes": ["The valence top is in the minority spin, and the conduction bottom in the other.", "The remaining notes are on the crystal's structure and ground state.", "The magnetic order is undecided, since the lowest states are too close to rank with confidence."]}, "run_times": {"this_property": ["HSE06 single point (18 atoms, 32 k-points, spin-polarised): 19 s on 16 vCPUs (AMD EPYC)."]}}